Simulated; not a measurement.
{"conductor": "Cu (fcc)", "space_group": "Fm-3m (225)", "shape": "a free-standing (111) film", "atoms_in_the_bare_cut's_repeat": "Cu15", "cover_on_the_upper_face": "O", "nominal_thickness_nm_at_r²SCAN's_lattice": 3.1, "series": ["The (111) films of Cu (fcc), with O on the upper face", "Covers on the 3.10 nm (111) film of Cu (fcc)"], "about": "The ballistic conductance counts the channels that are open along the current, with the atoms at rest. It's the most that this perfect periodic structure could pass, with ideal contacts, and isn't a resistivity: a real line conducts far less once it's longer than a mean free path, and roughness can scatter its surface's states most.", "method": "Plane-wave PAW DFT in VASP, in r²SCAN, PBEsol and RPBE, at 450 eV, with the datasets O and Cu, about 13 Å of vacuum and no dipole correction. The structure is r²SCAN's, and in PBEsol and RPBE it's scaled evenly to that method's own bulk volume, without being relaxed again. The self-consistent run, which gives the work function, has a Gaussian smearing of 0.06 eV, and k-points that span 96 Å or more. In its fixed potential we took the bands and their slopes at 198 k-points in r²SCAN. Our own script then continued each level linearly across its cell of that mesh, found the chemical potential at 300 K, and averaged the number of open channels over the electrons' energies. The bulk's values are calculated likewise, along the same direction. The nominal thickness is that of a layer that holds the conductor's atoms at the bulk's mean volume for an atom. The adsorption energy is over the bare film and half of a molecule of O2, at 0 K and with no zero-point energy, so a negative one binds. 1 fΩ m² is 10⁻¹⁵ Ω m², and one quantum is 77.5 µS.", "structure_found_by": "It's a flat cut through the crystal. It keeps r²SCAN's bulk lattice along its plane, in the shortest repeat. PBEsol relaxed all its atoms, both as cut and from a shaken start with no symmetry. The shaken one ended no lower, to within 6 meV, so r²SCAN then relaxed the other. Longer repeats and other packings weren't searched, so it needn't be the lowest form, and a real film might reconstruct or break up. One O atom in each 2 of those repeats was then set on the upper face at 6 places in turn, and the whole film was shaken and relaxed in PBEsol. Those ended up to 0.08 eV apart, and r²SCAN relaxed the lowest, in any symmetry that it nearly had and that cost it no energy. It did the same for the next that was over 0.02 eV higher, and this is the lower of the two. Other coverages, other orders and starts beneath the face weren't tried. The cover has one atom in every 2 repeats of the bare film, or 9.0 per nm². It's perfectly ordered, so it changes the bands but scatters nothing. Its atoms lie 2.5 Å apart, in rows that are 4.4 Å apart and run at 60° to [10-1] and 30° to [1-21]. r²SCAN's relaxation has 0.1 eV of smearing, and k-points that span 40 Å or more. With those it also tried a start with parallel moments and one with mixed signs. The cell is 0.017 eV lower with moments, so it was relaxed again with them, and the other methods start from those. Each method's final run also started from larger moments, whose state is taken, with no further relaxation, if it's over 3 meV lower. Another magnetic order may be lower still.", "tests": "Our sums gave free electrons' exact conductance within 1% in one, two and three dimensions, but they can miscount at a node or a small gap, usually upwards, unless the mesh there is very fine. Several metals' bulk conductances are within about 1% of those that a second code, our DFT code, gave by another method, and CoSi's and CuAl2's within 3%. A finer mesh moved most tested bulks' by at most about 1%. In seven films, of Cu, Ru, Mo, NiAl, MoP, CoSi and NbAs, a cutoff of 600 eV, 5 Å more vacuum, denser k-points or a finer mesh for the bands moved r²SCAN's conductance by at most 1.1%, its excess energy by 0.4% and its work function by 0.03 eV (0.7%). ", "lab_check": "The conductance hasn't been checked against measurements. The work functions missed our check, on 24 clean faces of ten elements, in films of 1.5 nm or more, against Derry, Kern and Worth's recommended values (as arXiv:1902.07811 quotes them). On average r²SCAN's were 0.28 eV (5.9%) off, PBEsol's 0.20 eV (4.2%) and RPBE's 0.41 eV (8.7%), mostly too low, where our mark was 5%. Their changes between faces were 38 to 43% off, against a mark of 35%, though about 89% had the right sign.", "doubts": ["Some of these results are doubtful; see the notes after them."], "results": {"r²SCAN": {"ballistic_conductance_along": {"[10-1]": {"in_quanta_of_2e2_over_h_per_nm_of_width": 33.7, "per_area_of_the_cross_section_per_fOhm_m2": 0.844, "the_bulk's_per_fOhm_m2": 1.17, "over_the_bulk's": 0.718, "over_the_bare_film's": 0.724, "quanta_with_the_chemical_potential_shifted_by_eV": {"-0.2": 33.2, "-0.1": 33.1, "+0.1": 33.4, "+0.2": 32.2}, "percent_in_the_up_spin": 51, "conductivity_over_the_bulk's_if_all_states_had_one_lifetime": 0.568}, "[1-21]": {"in_quanta_of_2e2_over_h_per_nm_of_width": 37.3, "per_area_of_the_cross_section_per_fOhm_m2": 0.934, "the_bulk's_per_fOhm_m2": 1.13, "over_the_bulk's": 0.828, "over_the_bare_film's": 0.86, "quanta_with_the_chemical_potential_shifted_by_eV": {"-0.2": 36.1, "-0.1": 36.4, "+0.1": 36.1, "+0.2": 34.5}, "percent_in_the_up_spin": 51, "conductivity_over_the_bulk's_if_all_states_had_one_lifetime": 0.661}}, "density_of_states_at_the_chemical_potential_per_eV_and_atom_of_the_conductor": 0.304, "the_bulk's_density_of_states": 0.282, "mean_of_the_two_faces'_work_functions_eV": 5.8, "adsorption_energy_eV_per_atom": -1.16, "moments_in_the_atoms'_spheres_muB": {"least": 0.0, "most": 0.3, "sum": 0.54}}, "PBEsol": {"lengths_scaled_by": 0.9966, "ballistic_conductance_along": {"[10-1]": {"in_quanta_of_2e2_over_h_per_nm_of_width": 34.6, "per_area_of_the_cross_section_per_fOhm_m2": 0.868, "the_bulk's_per_fOhm_m2": 1.18, "over_the_bulk's": 0.734, "over_the_bare_film's": 0.738, "quanta_with_the_chemical_potential_shifted_by_eV": {"-0.2": 33.2, "-0.1": 33.5, "+0.1": 33.7, "+0.2": 33.1}, "conductivity_over_the_bulk's_if_all_states_had_one_lifetime": 0.555}, "[1-21]": {"in_quanta_of_2e2_over_h_per_nm_of_width": 37.2, "per_area_of_the_cross_section_per_fOhm_m2": 0.933, "the_bulk's_per_fOhm_m2": 1.14, "over_the_bulk's": 0.82, "over_the_bare_film's": 0.852, "quanta_with_the_chemical_potential_shifted_by_eV": {"-0.2": 35.8, "-0.1": 36.0, "+0.1": 35.8, "+0.2": 35.3}, "conductivity_over_the_bulk's_if_all_states_had_one_lifetime": 0.635}}, "density_of_states_at_the_chemical_potential_per_eV_and_atom_of_the_conductor": 0.337, "the_bulk's_density_of_states": 0.295, "mean_of_the_two_faces'_work_functions_eV": 5.74, "adsorption_energy_eV_per_atom": -1.14, "moments_in_the_atoms'_spheres_muB": "none"}, "RPBE": {"lengths_scaled_by": 1.0272, "ballistic_conductance_along": {"[10-1]": {"in_quanta_of_2e2_over_h_per_nm_of_width": 34.2, "per_area_of_the_cross_section_per_fOhm_m2": 0.833, "the_bulk's_per_fOhm_m2": 1.12, "over_the_bulk's": 0.745, "over_the_bare_film's": 0.752, "quanta_with_the_chemical_potential_shifted_by_eV": {"-0.2": 32.8, "-0.1": 33.2, "+0.1": 33.4, "+0.2": 32.8}, "conductivity_over_the_bulk's_if_all_states_had_one_lifetime": 0.559}, "[1-21]": {"in_quanta_of_2e2_over_h_per_nm_of_width": 36.7, "per_area_of_the_cross_section_per_fOhm_m2": 0.893, "the_bulk's_per_fOhm_m2": 1.07, "over_the_bulk's": 0.833, "over_the_bare_film's": 0.867, "quanta_with_the_chemical_potential_shifted_by_eV": {"-0.2": 35.4, "-0.1": 35.5, "+0.1": 35.6, "+0.2": 34.3}, "conductivity_over_the_bulk's_if_all_states_had_one_lifetime": 0.651}}, "density_of_states_at_the_chemical_potential_per_eV_and_atom_of_the_conductor": 0.362, "the_bulk's_density_of_states": 0.309, "mean_of_the_two_faces'_work_functions_eV": 5.52, "adsorption_energy_eV_per_atom": -0.75, "moments_in_the_atoms'_spheres_muB": "none"}}, "agreement_on_the_conductance_per_area": {"[10-1]": {"range_across_methods_as_percent_of_their_mean": 4, "it_is": "below the bulk's in every method"}, "[1-21]": {"range_across_methods_as_percent_of_their_mean": 4, "it_is": "below the bulk's in every method"}}, "inside_the_film": {"about": "In r²SCAN. The shares of the conductance along [10-1] weigh each state by its projections on the atoms' spheres, which favour d orbitals.", "layers": 15, "spacings_of_the_top_layers_in_the_bulk_and_here_A": [[2.064, 2.103], [2.064, 2.063], [2.064, 2.074]], "the_cover": {"atoms_per_nm2": 9.0, "height_over_the_conductor's_highest_atom_A": 1.01, "bonds_within_1.25_times_its_shortest_A": {"Cu": [1.85, 1.86, 1.86]}, "percent_of_the_conductance": 2.3}, "percent_of_the_conductance_by_layer_from_the_top": [["Cu2", 5.5], ["Cu2", 5.8], ["Cu2", 6.5], ["Cu2", 6.7], ["Cu2", 6.6], ["Cu2", 6.7], ["Cu2", 6.6], ["Cu2", 6.7], ["Cu2", 6.7], ["Cu2", 6.6], ["Cu2", 6.7], ["Cu2", 6.7], ["Cu2", 6.7], ["Cu2", 6.5], ["Cu2", 6.7]], "surface_states": {"about": "States with over three quarters of their weight within 5 Å of the outermost atoms. We haven't tested which of them are topological.", "percent_of_the_conductance": 1, "percent_of_the_atoms_that_lie_there": 35}}, "structure_in_r²SCAN": {"repeat_A": [[3.7926, 2.1896, 0.0], [-1.2642, 2.1896, 0.0]], "currents'_directions": {"[10-1]": [1.0, 0.0, 0.0], "[1-21]": [0.0, -1.0, 0.0]}, "atoms_A": [["Cu", 2.53, 1.467, 7.515], ["Cu", 1.267, 0.738, 9.56], ["Cu", 0.002, 0.007, 11.622], ["Cu", 2.529, 1.466, 13.688], ["Cu", 1.265, 0.737, 15.752], ["Cu", -0.001, 0.006, 17.823], ["Cu", 2.528, 1.465, 19.892], ["Cu", 1.264, 0.736, 21.967], ["Cu", 0.0, 0.006, 24.034], ["Cu", 2.527, 1.465, 26.101], ["Cu", 1.264, 0.736, 28.167], ["Cu", -0.001, 0.006, 30.234], ["Cu", 2.527, 1.465, 32.307], ["Cu", 1.281, 0.746, 34.4], ["Cu", 0.048, 0.034, 36.387], ["Cu", 3.795, 3.657, 7.514], ["Cu", 2.531, 2.927, 9.561], ["Cu", 1.267, 2.197, 11.621], ["Cu", 3.793, 3.656, 13.686], ["Cu", 2.53, 2.927, 15.752], ["Cu", 1.263, 2.195, 17.821], ["Cu", 3.793, 3.656, 19.893], ["Cu", 2.528, 2.926, 21.964], ["Cu", 1.266, 2.197, 24.033], ["Cu", 3.792, 3.655, 26.099], ["Cu", 2.529, 2.926, 28.164], ["Cu", 1.266, 2.196, 30.232], ["Cu", 3.799, 3.659, 32.307], ["Cu", 2.538, 2.931, 34.34], ["Cu", 1.192, 2.154, 36.559], ["O", 2.614, 1.515, 37.574]], "their_moments_muB": [0.0, 0.0, 0.0, 0.0, 0.0, 0.0, 0.0, 0.0, 0.0, 0.0, 0.0, 0.0, 0.0, 0.0, 0.03, 0.0, 0.0, 0.0, 0.0, 0.0, 0.0, 0.0, 0.0, 0.0, 0.0, 0.0, 0.0, 0.0, 0.0, 0.21, 0.3]}, "notes_on_the_results": {"doubts": ["It has moments in r²SCAN, unlike the bulk in these runs. r²SCAN tends to overestimate a metal's moments, so they may be too large or spurious.", "The methods differ by over half on the largest moment, which is part of their spread."]}, "run_times": ["r²SCAN relaxation of a bulk crystal, in VASP (1 atoms): 18 s on 16 vCPUs (AMD EPYC).", "r²SCAN bands of a bulk crystal, in VASP (1 atoms): 175 s on 16 vCPUs (AMD EPYC).", "PBEsol relaxation of a bulk crystal, in VASP, 2 runs (1 atoms): 5 to 10 s each on 16 vCPUs (AMD EPYC).", "PBEsol bands of a bulk crystal, in VASP (1 atoms): 83 s on 16 vCPUs (AMD EPYC).", "RPBE relaxation of a bulk crystal, in VASP, 2 runs (1 atoms): 6 to 14 s each on 16 vCPUs (AMD EPYC).", "RPBE bands of a bulk crystal, in VASP (1 atoms): 78 s on 16 vCPUs (AMD EPYC).", "PBEsol relaxation of a film, in VASP, 2 runs (15 atoms): 329 to 971 s each on 16 vCPUs (AMD EPYC, Intel Xeon).", "r²SCAN relaxation of a film, in VASP (15 atoms): 689 s on 16 vCPUs (AMD EPYC).", "r²SCAN single point of a film, in VASP, 3 runs (15 atoms): 599 to 4,133 s each on 16 vCPUs (AMD EPYC, Intel Xeon).", "r²SCAN bands of a film, in VASP (15 atoms): 2,208 s on 16 vCPUs (AMD EPYC).", "r²SCAN single point of a bulk crystal, in VASP (1 atoms): 161 s on 16 vCPUs (AMD EPYC).", "PBEsol bands of a film, in VASP (15 atoms): 646 s on 16 vCPUs (Intel Xeon).", "PBEsol single point of a bulk crystal, in VASP (1 atoms): 61 s on 16 vCPUs (AMD EPYC).", "RPBE bands of a film, in VASP (15 atoms): 1,164 s on 16 vCPUs (AMD EPYC).", "RPBE single point of a bulk crystal, in VASP (1 atoms): 91 s on 16 vCPUs (AMD EPYC).", "PBEsol relaxation of a film, in VASP, 8 runs (31 atoms): 276 to 5,059 s each on 32 vCPUs (AMD EPYC, Intel Xeon).", "PBEsol relaxation of a film, in VASP, which ended unfinished (31 atoms): 12,440 s on 32 vCPUs (Intel Xeon).", "r²SCAN relaxation of a film, in VASP, 4 runs (31 atoms): 4,506 to 6,309 s each on 32 vCPUs (AMD EPYC, Intel Xeon).", "r²SCAN single point of a film, in VASP, 5 runs (31 atoms): 1,754 to 13,684 s each on 32 vCPUs (AMD EPYC, Intel Xeon).", "r²SCAN bands of a film, in VASP (31 atoms): 25,363 s on 32 vCPUs (AMD EPYC).", "r²SCAN relaxation of a molecule, in VASP, 2 runs (2 atoms): 24 to 63 s each on 16 vCPUs (AMD EPYC).", "r²SCAN single point of a molecule, in VASP (2 atoms): 34 s on 16 vCPUs (AMD EPYC).", "PBEsol bands of a film, in VASP (31 atoms): 9,012 s on 32 vCPUs (AMD EPYC).", "PBEsol single point of a film, in VASP (31 atoms): 10,499 s on 32 vCPUs (AMD EPYC).", "PBEsol single point of a film, in VASP (15 atoms): 902 s on 16 vCPUs (Intel Xeon).", "PBEsol relaxation of a molecule, in VASP, 2 runs (2 atoms): 14 to 30 s each on 16 vCPUs (AMD EPYC).", "PBEsol single point of a molecule, in VASP (2 atoms): 14 s on 16 vCPUs (AMD EPYC).", "RPBE bands of a film, in VASP (31 atoms): 15,950 s on 32 vCPUs (Intel Xeon).", "RPBE single point of a film, in VASP (31 atoms): 7,480 s on 32 vCPUs (AMD EPYC).", "RPBE single point of a film, in VASP (15 atoms): 1,499 s on 16 vCPUs (AMD EPYC).", "RPBE relaxation of a molecule, in VASP, 2 runs (2 atoms): 17 to 28 s each on 16 vCPUs (AMD EPYC).", "RPBE single point of a molecule, in VASP (2 atoms): 13 s on 16 vCPUs (AMD EPYC)."]}